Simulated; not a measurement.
{"formula": "Pt2CuAl", "space_group": "P4/mmm", "property": "electron–phonon coupling and superconductivity", "method": {"name": "Harmonic phonons and their coupling to the electrons by linear response in r²SCAN, without spin–orbit coupling, and then the isotropic Eliashberg equations, with an assumed μ* of 0.13, the conventional value (arXiv:cond-mat/9604124), which we take at the phonons' root mean square energy", "program": "dft", "known_error": "In our tests on 39 superconductors it gave 0.3 to 5.5 times the measured transition temperature, and typically 1.3 times, on 20 its λ was typically 1.5 times the value inferred from experiment, and a few metals that hardly superconduct, or don't, got transitions of up to 12 K."}, "notes": ["The mesh of phonons stands for a supercell 12 Å wide. The electrons' smearing of 0.4 eV, with which the phonons were calculated, can hide a weak charge-density wave. For the sums over the Fermi surface, the phonons and their coupling were interpolated onto a much denser mesh.", "Spin–orbit coupling is left out, which may matter with Pt.", "A transition temperature of zero means that none was found down to 0.1 K.", "The remaining notes are on the crystal's structure and ground state.", "A real form can lie above another if it is made at high pressure or temperature. DFT can also misrank two forms, as r²SCAN puts rutile above anatase, and hcp Co above bcc."], "caution": "Some of these results are doubtful; see the notes after them.", "values": {"electron_phonon_coupling_lambda": 0.17, "lambda_by_the_element_that_moves": {"Pt": 0.12, "Cu": 0.02, "Al": 0.03}, "three_lowest_branches_share_of_lambda_percent": 61, "most_strongly_coupled_share_of_the_zone_that_gives_half_of_lambda_percent": 24, "superconducting_temperature_K": 0.0, "superconducting_temperature_at_other_mu_star_K": {"0.10": 0, "0.16": 0}, "superconducting_temperature_anisotropic_K": 0.0, "sommerfeld_coefficient_with_phonon_enhancement_mJ_per_K2_per_mol_of_formula_units": 2.0, "states_of_both_spins_at_fermi_level_per_eV_per_atom": 0.18, "plasma_energy_eV": 4.4, "root_mean_square_fermi_speed_1e6_m_per_s": 0.75, "coupling_weighted_logarithmic_mean_phonon_energy_meV": 12, "coupling_weighted_root_mean_square_phonon_energy_meV": 17, "lambda_times_mean_square_phonon_energy_meV2": 48, "phonon_energy_below_which_half_of_lambda_lies_meV": 10, "highest_phonon_energy_meV": 42}, "structure": {"cell": {"a": 3.966, "c": 3.497}, "sites": [["Pt", "2e", 0, 0.5, 0.5], ["Cu", "1a", 0, 0, 0], ["Al", "1c", 0.5, 0.5, 0]], "relaxed_in": "r²SCAN", "starting_structure": "a calculated one from the Materials Project"}, "ground_state": {"method": "r²SCAN", "program": "dft", "energy_above_hull_meV_per_atom": 12, "magnetic_order": "none"}, "notes_on_the_results": {"notes": ["With an eighth of the points on the mesh for the Fermi surface, λ comes out 1% lower. The full mesh's density of states is within 3% of the converged one. The phonons' own mesh wasn't refined. At q = (0.5, 0, 0), q = (0.5, 0, 0.5), q = (0.5, 0.5, 0) and q = (0.5, 0.5, 0.5) in the reciprocal axes of the cell that is given, where a distortion would double the primitive cell, the phonons are merely interpolated, so an instability there could be missed.", "The remaining notes are on the crystal's structure and ground state.", "The crystal lies 12 meV per atom above another structure of this formula, one from Alexandria in space group I4/mmm."]}, "run_times": {"this_property": ["r²SCAN single point (4 atoms, 160 k-points): 5 s on 4 vCPUs (AMD EPYC).", "r²SCAN relaxation (4 atoms, 686 k-points, 4 steps): 11 s on 4 vCPUs (AMD EPYC).", "r²SCAN relaxation (4 atoms, 3,744 k-points, 4 steps): 8 s on 16 vCPUs (AMD EPYC).", "r²SCAN DFPT electron–phonon coupling with its ground state, Boltzmann resistivity and Eliashberg equations (4 atoms, 972 k-points, 36-point q-mesh, 18,432-point fine k- and q-mesh): 3.6 min on 60 vCPUs (Intel Xeon).", "Together these used 3.6 vCPU-hours."]}}